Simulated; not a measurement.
{"formula": "Al2GeO4F2", "space_group": "Pnma", "property": "surface energy and band edges", "of": {"face": "(0 1 0)", "termination": "F, with AlO at 0.25 Å beneath it as cut"}, "method": {"name": "r²SCAN on a slab, with HSE06 for the band edges that are marked so", "program": "dft", "known_error": "In our tests on ten faces, ionisation energies were on average 0.4 eV off in HSE06 and 0.8 in r²SCAN, and up to 1.1 and 1.7 too low (MgO), and seven faces' affinities 0.3 and 0.4 eV off on average, and up to 0.9 and 1.2; the surface energy is untested."}, "notes": ["The band edges are the crystal's own, and leave out the face's states in the gap.", "The cut breaks 9.4 Al–F (1.83 Å) and 9.4 Al–O (1.87 Å) bonds per nm², for the two new faces together.", "The slab is bare and stoichiometric. A learned potential (PET-OMat) chose its cut and starting positions, from which r²SCAN relaxed it, with its middle held. A reconstruction may have been missed.", "The remaining notes are on the crystal's structure and ground state.", "The gap in r²SCAN is typically 20 to 30% too narrow, by our tests."], "caution": "Some of these results are doubtful; see the notes after them.", "values": {"surface_energy_J_per_m2": 1.13, "ionisation_energy_eV": 9.97, "electron_affinity_eV": 4.74, "ionisation_energy_hse06_eV": 10.9, "electron_affinity_hse06_eV": 4.43, "gap_at_face_eV": 5.01, "filled_surface_states_above_valence_top_eV": 0.22, "tensile_surface_stress_averaged_over_directions_N_per_m": 0.0, "outer_atoms_move_out_from_slab_middle_A": {"F": 0.87}}, "structure": {"cell": {"a": 8.988, "b": 8.529, "c": 4.758}, "sites": [["Al", "8d", 0.131, 0.082, 0.093], ["Ge", "4c", 0.4399, 0.25, 0.9003], ["O", "4c", 0.0345, 0.25, 0.2786], ["O", "4c", 0.2462, 0.25, 0.9563], ["O", "8d", 0.0088, 0.5838, 0.2063], ["F", "8d", 0.249, 0.5534, 0.8959]], "relaxed_in": "r²SCAN", "starting_structure": "a measured one from the Crystallography Open Database", "slab": {"atoms": 108, "thickness_A": 25.6, "surface_cell": {"a": 4.76, "b": 8.99, "gamma": 90.0}}}, "ground_state": {"method": "r²SCAN", "program": "dft", "energy_above_hull_meV_per_atom": 0, "magnetic_order": "none"}, "notes_on_the_results": {"notes": ["Relaxing moves F atoms by up to 1.3 Å, so the values are of a face that has rearranged, and may no longer end as it was cut."]}, "run_times": {"this_property": ["The learned potential PET-OMat, first guess at the structure, which DFT may not use (36 atoms): 8 s on 4 vCPUs (Intel Xeon).", "The learned potential PET-OMat, screening and relaxations of candidate slabs, 4 runs: from 2.0 min (at most 128 atoms, 1 face) to 13 min (at most 200 atoms, 6 faces) on 16 vCPUs (Intel Xeon), summing to 28 min.", "r²SCAN relaxation in a fixed cell, 8 runs (8 k-points, cell with vacuum): from 23 s (72 atoms, 5 steps) to 49 s (108 atoms, 5 steps) on 16 vCPUs (AMD EPYC), summing to 4.5 min.", "r²SCAN single point, 12 runs (cell with vacuum): from 10 s (72 atoms, 3 k-points) to 47 s (108 atoms, 15 k-points) on 16 vCPUs (AMD EPYC), summing to 4.3 min.", "r²SCAN single point, 3 runs (36 atoms): from 14 s (45 k-points) to 21 s (40 k-points) on 4 vCPUs (AMD EPYC), summing to 53 s.", "r²SCAN single point with band energies, 4 runs (108 atoms, bands at 22 k-points, cell with vacuum): from 58 s to 1.7 min (both of those: 15 k-points) on 16 vCPUs (AMD EPYC), summing to 5.0 min.", "r²SCAN single point with band energies, 2 runs (36 atoms, bands at 1 k-point): 15 s (16 k-points) and 19 s (45 k-points) on 4 vCPUs (AMD EPYC).", "HSE06 single point (36 atoms, 16 k-points): 24 s on 16 vCPUs (AMD EPYC).", "HSE06 single point, 4 runs (72 atoms, cell with vacuum): from 60 s to 91 s (both of those: 6 k-points) on 16 vCPUs (AMD EPYC), summing to 4.7 min.", "Together these used 13 vCPU-hours.", "These runs were for 4 cuts of its faces together."]}}